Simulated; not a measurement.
{"formula": "Al8Ta6O27F", "space_group": "P1", "property": "Bader charges", "method": {"name": "r²SCAN, with Bader's analysis of the density", "program": "our DFT code", "known_error": "In our tests on over 100 crystals, our DFT code's and VASP's mean charges of an element differed by 0.01 e in the median, and by about 0.3 e at most, in perchlorates, where our DFT code's match a calculation with all the electrons."}, "notes": ["Sites are numbered by element in the order of the structure's list, and are given only where an element's atoms differ by 0.05 e or more.", "A Bader charge is not an oxidation state: in a salt it's usually smaller, and in an alloy it also counts how the atoms share the space.", "Our own script averages the atoms' charges, and gives any maximum of the density on a bond between two like atoms of a non-metal or metalloid to those atoms.", "The values leave out spin–orbit coupling.", "The remaining notes are on the crystal's structure and ground state.", "Where the moments lie on non-metals, the gap in r²SCAN can be far narrower than a hybrid functional's.", "r²SCAN can choose the wrong magnetic order, or give one to a crystal that really has none."], "caution": "The crystal's structure or ground state is in some doubt; see the notes after the results.", "values": {"mean_charges_e": {"Al": 2.6, "Ta": 3.07, "O": -1.42, "F": -0.93}, "charges_of_unlike_sites_e": {"O1": -1.44, "O2": -1.38, "O3": -1.28, "O4": -1.51, "O5": -1.44, "O6": -1.5, "O7": -1.44, "O8": -1.4, "O9": -1.5, "O10": -1.39, "O11": -1.45, "O12": -1.39, "O13": -1.46, "O14": -1.44, "O15": -1.38, "O16": -1.28, "O17": -1.5, "O18": -1.44, "O19": -1.51, "O20": -1.45, "O21": -1.44, "O22": -1.51, "O23": -1.16, "O24": -1.38, "O25": -1.4, "O26": -1.38, "O27": -1.4}, "mean_basin_volumes_Å3": {"Al": 3.2, "Ta": 9.0, "O": 12.4, "F": 11.5}}, "structure": {"cell": {"a": 7.374, "b": 8.656, "c": 8.656, "alpha": 95.08, "beta": 115.21, "gamma": 115.21}, "sites": [["Al", "1a", 0, 0, 0], ["Al", "1a", 0.0468, 0.7689, 0.2303], ["Al", "1a", 0.182, 0.3651, 0.6435], ["Al", "1a", 0.4084, 0.7098, 0.2899], ["Al", "1a", 0.5037, 0.504, 0.5036], ["Al", "1a", 0.5516, 0.2736, 0.7345], ["Al", "1a", 0.677, 0.8607, 0.138], ["Al", "1a", 0.9079, 0.2102, 0.7894], ["Ta", "1a", 0.0678, 0.6542, 0.8416], ["Ta", "1a", 0.4056, 0.8163, 0.6786], ["Ta", "1a", 0.4929, 0.403, 0.0921], ["Ta", "1a", 0.5691, 0.153, 0.3421], ["Ta", "1a", 0.9071, 0.3163, 0.1797], ["Ta", "1a", 0.9938, 0.9048, 0.591], ["O", "1a", 0.0013, 0.1265, 0.6427], ["O", "1a", 0.046, 0.8789, 0.8419], ["O", "1a", 0.0612, 0.6969, 0.6089], ["O", "1a", 0.0877, 0.4394, 0.7832], ["O", "1a", 0.1432, 0.682, 0.0853], ["O", "1a", 0.1609, 0.227, 0.9936], ["O", "1a", 0.2359, 0.4744, 0.2947], ["O", "1a", 0.2323, 0.0089, 0.213], ["O", "1a", 0.3071, 0.796, 0.4244], ["O", "1a", 0.3428, 0.0308, 0.6919], ["O", "1a", 0.3835, 0.5829, 0.6375], ["O", "1a", 0.4175, 0.805, 0.915], ["O", "1a", 0.4421, 0.3715, 0.849], ["O", "1a", 0.4993, 0.6239, 0.1435], ["O", "1a", 0.5448, 0.3782, 0.3442], ["O", "1a", 0.562, 0.1966, 0.1105], ["O", "1a", 0.5886, 0.9383, 0.2827], ["O", "1a", 0.6415, 0.1837, 0.5856], ["O", "1a", 0.662, 0.7286, 0.4945], ["O", "1a", 0.729, 0.5065, 0.7135], ["O", "1a", 0.7337, 0.9756, 0.7918], ["O", "1a", 0.8092, 0.2973, 0.9259], ["O", "1a", 0.8175, 0.7858, 0.032], ["O", "1a", 0.8418, 0.5275, 0.1931], ["O", "1a", 0.8813, 0.0831, 0.1383], ["O", "1a", 0.9221, 0.3059, 0.4175], ["O", "1a", 0.9448, 0.871, 0.3504], ["F", "1a", 0.3075, 0.2763, 0.5227]], "relaxed_in": "r²SCAN", "starting_structure": "a calculated one from the Alexandria database"}, "ground_state": {"method": "r²SCAN", "program": "our DFT code", "energy_above_hull_meV_per_atom": 41, "magnetic_order": "ferromagnetic", "kind_of_order_is_decided_in_this_method": false}, "notes_on_the_results": {"notes": ["The remaining notes are on the crystal's structure and ground state.", "The magnetic order is undecided, since the lowest states are too close to rank with confidence. The spins lie 7.4 Å or more apart and hardly couple, so they would be paramagnetic at all but the lowest temperatures.", "The ground state's band edges weren't searched for again with spin–orbit coupling, so its gap with that may be too wide."]}, "run_times": {"this_property": ["Our DFT code, r²SCAN single point with Bader charges (42 atoms, 100 k-points, spin-polarised): 2.3 min on 16 vCPUs (AMD EPYC)."]}}